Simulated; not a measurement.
{"formula": "CrFe2B4", "space_group": "Immm", "property": "optical response and colour of a metal", "method": {"name": "r²SCAN", "program": "dft", "known_error": "In our tests on 21 metals, its reflectance near 633 nm missed the measured one by 4 percentage points in the median, but by 19 to 28 in copper, TiN and AuAl₂, and in an earlier test by 38 in VN."}, "notes": ["The spectrum is that of independent particles, without local fields or spin–orbit coupling. The free electrons' damping isn't calculated, but taken as 0.1 eV. The transitions between bands are smeared by 0.1 eV, and their lifetimes, which would smooth peaks and dips, are left out.", "A reflectance is a flat surface's at normal incidence, and the colour is that of its mirror reflection in daylight. They and ε are means over polarisations. The film is free-standing and has that mean ε, and the sunlight is AM1.5G. The sphere is far smaller than the wavelength, and a value for a range is a mean over photon energy.", "These are the figures of the magnetic order that is given, and can change much with that order. The plasma energy and colour can be far off if the moments are false.", "The lowest plasmon is taken as the first energy at which ε₁ rises through zero with an ε₂ under 2, or under 5 if that zero is sharp. The strongest peak of energy loss can lie far higher. Over 8 eV ε₁ often grazes zero, so the plasmon can be many eV wide, and another zero could have counted. Its energy hasn't been tested against measurement.", "The remaining notes are on the crystal's structure and ground state.", "r²SCAN puts the magnetic metals Cr, Fe and Co too low in energy beside many of their compounds, so one that has been made can seem unstable, most of all where that element is among its competing phases.", "r²SCAN can give a metal moments that are too large, or that the real one lacks, and can choose the wrong order."], "values": {"unscreened_plasma_energy_of_free_electrons_eV": 2.9, "least_unscreened_plasma_energy_over_polarisations_eV": 2.25, "polarisation_of_plasmon_and_onset": "along a", "lowest_plasmon_eV": 23.94, "interband_onset_eV": null, "reflectance_percent": {"450 nm": 47, "550 nm": 48, "633 nm": 52, "650 nm": 52}, "permittivity_at_633_nm": {"ε1": 2.9, "ε2": 20}, "interband_ε2": {"0.5 eV": 48, "0.75 eV": 42, "1 eV": 36, "1.25 eV": 27, "1.5 eV": 27, "2 eV": 19, "3 eV": 14, "5 eV": 11}, "colour_CIELAB": {"L*": 75, "a*": 2, "b*": 1, "C*": 3}, "sunlight_absorbed_by_an_opaque_piece_percent": 47, "daylight_through_a_10_nm_film_percent": 25, "width_of_hyperbolic_range_eV": 0.0, "absorption_of_a_small_sphere_in_water_um2_per_um3": {"400 to 700 nm": 13, "700 to 1350 nm": 4.6}, "mean_interband_ε2_from_800_to_2500_nm": 35}, "structure": {"cell": {"a": 2.989, "b": 2.954, "c": 12.474}, "sites": [["Cr", "2a", 0, 0, 0], ["Fe", "4j", 0.5, 0, 0.3157], ["B", "4i", 0, 0, 0.4317], ["B", "4j", 0.5, 0, 0.1463]], "relaxed_in": "r²SCAN", "starting_structure": "a calculated one, made by putting other elements into a structure from the Materials Project or the Crystallography Open Database and relaxing it with the learned potential PET-OMat"}, "ground_state": {"method": "r²SCAN", "program": "dft", "energy_above_hull_meV_per_atom": 10, "magnetic_order": "antiferromagnetic"}, "notes_on_the_results": {"notes": ["The free electrons' plasma energy is 2.90 eV (3.5 along a, 2.8 along b and 2.2 along c). The plasmon is given for light polarised along a, where the crystal conducts best. That polarisation's ε₁ first rises through zero at 0.46 eV, but with an ε₂ of 67 that is too damped to count as a plasmon. The lowest zero that is sharp, or has little loss, is the plasmon at 23.94 eV.", "For light polarised along a, the ε₂ of the transitions between bands is already over 1 at 0.3 eV, the lowest energy that is looked at, so no onset is given. A clear window, in which it stays under 1 just above the plasmon, is looked for only where the plasmon lies under 5 eV.", "At 633 nm, by axis, ε is 5.4 + 21i along a, 4.0 + 18i along b and −0.77 + 21i along c. Depending on the polarisation, it reflects 51% along a, 49% along b and 56% along c, a contrast of 7 points.", "The absorption of a small sphere of it in water has no strong, clear peak between 0.5 and 5 eV, but rises to 40 μm² per μm³ by 5 eV. The sphere's plasmon needs ε₁ near −3.5 and a small ε₂.", "From 2.64 eV to 3.56 eV, ε₁ is negative for one polarisation and positive for another, and that is the widest of several such stretches. But to count as hyperbolic it has to be larger in size than ε₂ in both, and no such range is 0.05 eV wide. Within that stretch it comes nearest at 3.32 eV, where ε is −2.7 + 14i along a, 5.5 + 13i along b and 4.7 + 13i along c."]}, "run_times": {"this_property": ["r²SCAN single point with independent-particle optics (14 atoms, 792 k-points, 396-point k-mesh for the optics, 131 bands, k·p interpolation between the k-points, spin-polarised): 69 s on 16 vCPUs (AMD EPYC)."]}}